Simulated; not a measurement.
{"formula": "FeCu5Al2", "space_group": "P4/mmm", "property": "relaxed structure and formation energy", "method": {"name": "r²SCAN", "program": "dft", "known_error": "On magnetic metals in our tests, it missed measured formation enthalpies by 0.08 eV per atom and volumes by 2% on average. Its competing phases and elements may have used any of our builds. Put on one zero, their energies agreed within 0.13 meV per atom in nine of ten, but about one magnetic run in fifty ended in another state."}, "notes": ["The hull is built from a list of measured and predicted phases of these elements, in the same method. Most of those were relaxed by a learned potential and then loosely by DFT, which in a few left the potential's cell as it was.", "In our tests the cohesive energies of 22 transition metals missed by 0.4 eV per atom on average, and a compound carries its elements' errors in proportion.", "The states at the Fermi level are averaged over about 0.1 eV.", "A label such as Cu1 counts that element's sites, in the structure's order.", "The formation energy is relative to ferromagnetic bcc Fe, fcc Cu and fcc Al.", "Our list of phases has no other structure of this formula, so none was compared.", "r²SCAN puts the magnetic metals Cr, Fe and Co too low in energy beside many of their compounds, so one that has been made can seem unstable, most of all where that element is among its competing phases. In our tests, the formation energies of CoSb, Co₂P, Zr₂Co, HfCo₂, FeGe, FeSi and Cr₃Si lay about 0.1 to 0.2 eV per atom above measured ones, but those of Pt's alloys with Cr or Fe (CrPt₃, FePt, FePt₃ and Fe₃Pt) lay about as far below.", "r²SCAN can give a metal moments that are too large, or that the real one lacks, and can choose the wrong order."], "caution": "Some of these results are doubtful; see the notes after them.", "structure": {"cell": {"a": 3.713, "c": 7.066}, "sites": [["Fe", "1a", 0, 0, 0], ["Cu", "1d", 0.5, 0.5, 0.5], ["Cu", "4i", 0, 0.5, 0.2518], ["Al", "1b", 0, 0, 0.5], ["Al", "1c", 0.5, 0.5, 0]], "relaxed_in": "r²SCAN", "before_relaxation": {"source": "a calculated one from the Open Quantum Materials Database", "space_group": "P4/mmm", "cell": {"a": 4.056, "c": 5.952}, "sites": [["Fe", "1a", 0, 0, 0], ["Cu", "1d", 0.5, 0.5, 0.5], ["Cu", "4i", 0, 0.5, 0.2497], ["Al", "1b", 0, 0, 0.5], ["Al", "1c", 0.5, 0.5, 0]]}}, "values": {"formation_energy_eV_per_atom": -0.134, "energy_above_hull_meV_per_atom": 63, "cohesive_energy_eV_per_atom": 4.05, "band_gap_eV": 0.0, "states_at_fermi_level_per_eV_per_atom": 0.34, "unenhanced_sommerfeld_coefficient_mJ_per_K2_per_mol_of_atoms": 0.81, "density_g_per_cm3": 7.29, "volume_Å3_per_atom": 12.18, "magnetic_order": "ferromagnetic", "kind_of_order_is_decided_in_this_method": true, "net_moment_μB_per_formula_unit": 2.56, "dimensions_of_bonding": 3, "is_polar": false, "nearest_neighbours_Å": {"Cu–Al": 2.55, "Cu–Cu": 2.55, "Fe–Cu": 2.57}, "neighbours": {"Fe": "8 Cu at 2.57 Å and 4 Al at 2.63 Å [cuboctahedron]", "Cu1": "8 Cu at 2.55 Å and 4 Al at 2.63 Å [cuboctahedron]", "Cu2": "6 Cu (2 at 2.55 and 4 at 2.63 Å), 4 Al (2 at 2.55 and 2 at 2.57 Å) and 2 Fe at 2.57 Å [cuboctahedron]", "Al1": "12 Cu (8 at 2.55 and 4 at 2.63 Å) [cuboctahedron]", "Al2": "8 Cu at 2.57 Å and 4 Fe at 2.63 Å [cuboctahedron]"}, "shortest_distances_of_other_pairs_Å": {"Fe–Fe": 3.71, "Al–Al": 3.71}, "lowest_mixture_of_other_formulas": [{"formula": "Cu3Al", "space_group": "Pmmn", "share_of_atoms": 0.833, "formation_energy_eV_per_atom": -0.199, "structure_is_from": "the Materials Project"}, {"formula": "Fe3Al", "space_group": "R-3m", "share_of_atoms": 0.167, "formation_energy_eV_per_atom": -0.188, "structure_is_from": "our own calculations"}], "energy_above_that_mixture_meV_per_atom": 63}, "notes_on_the_results": {"notes": ["DFT reaches this structure both by itself and after a learned potential has taken the relaxation's first steps. No distortion of lower symmetry was looked for, except any that an order of spins or orbitals brings, so the crystal may be unstable against one.", "The crystal's relaxation moved far from the starting structure."]}, "run_times": {"relaxation_and_ground_state": ["The learned potential PET-OMat, first guess at the structure, which DFT may not use (8 atoms): 9 s on 4 vCPUs (AMD EPYC).", "r²SCAN single point, 32 runs: from 5 s (8 atoms, 96 k-points, spin-polarised) to 37 s (16 atoms, 144 k-points, spin-polarised, light settings) on 4 vCPUs, summing to 9.9 min.", "r²SCAN single point, 15 runs (spin-polarised): from 9 s (16 atoms, 192 k-points, light settings) to 76 s (32 atoms, 242 k-points) on 16 vCPUs, summing to 7.2 min.", "r²SCAN relaxation, 12 runs (spin-polarised): from 7 s (8 atoms, 384 k-points, 5 steps) to 4.2 min (32 atoms, 242 k-points, 8 steps) on 16 vCPUs, summing to 12 min.", "r²SCAN relaxation (8 atoms, 150 k-points, spin-polarised, 4 steps): 20 s on 4 vCPUs (Intel Xeon).", "r²SCAN relaxation (16 atoms, 200 k-points, spin-polarised, 6 steps): 1.7 min on 16 vCPUs (AMD EPYC).", "r²SCAN relaxation (32 atoms, 242 k-points, spin-polarised, 7 steps): 16 min on 32 vCPUs (AMD EPYC).", "r²SCAN single point, 4 runs (spin-polarised): from 49 s (16 atoms, 484 k-points) to 10 min (32 atoms, 242 k-points) on 16 vCPUs, summing to 13 min.", "r²SCAN single point with band energies (8 atoms, 968 k-points, bands at 214 k-points, spin-polarised): 14 s on 16 vCPUs (Intel Xeon).", "Together these used 18 vCPU-hours."]}}